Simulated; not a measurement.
{"formula": "BaCe2CoS5", "space_group": "I4/mcm", "property": "relaxed structure and formation energy", "method": {"name": "r²SCAN", "program": "dft", "known_error": "On compounds other than oxides and halides in our tests, it missed measured formation enthalpies by 0.06 eV per atom and volumes by 1.6% on average."}, "notes": ["A learned potential took the relaxation's first steps, and DFT finished it. No distortion of lower symmetry was looked for, except any that an order of spins or orbitals brings, so the crystal may be unstable against one.", "The hull is built from a list of measured and predicted phases of these elements, in the same method. Most of those were relaxed by a learned potential and then loosely by DFT, which in a few left the potential's cell as it was.", "In our tests the cohesive energies of 22 transition metals missed by 0.4 eV per atom on average, and a compound carries its elements' errors in proportion.", "A label such as S1 counts that element's sites, in the structure's order.", "Our list of phases has no other structure of this formula, so none was compared.", "r²SCAN leaves the 4f electron of trivalent Ce at the Fermi level, which can make an insulator a metal. A partly filled 4f shell has several states in r²SCAN, and a calculation can end in one that is up to 0.1 eV per atom above the lowest.", "Its gap is called direct or indirect in the zone of the magnetic cell, which is twice as large as the crystal's primitive cell and folds its bands.", "Beside the open 4f shell of trivalent Ce, Eu or Yb, the gap in r²SCAN usually opens at the 4f levels, and was 4 to 8 times too narrow in our tests on five oxides.", "r²SCAN can choose the wrong magnetic order, or give one to a crystal that really has none.", "The moment on Ce is the spin alone, without the orbital moment, which opposes the spin and is usually larger."], "caution": "Some of these results are doubtful; see the notes after them.", "structure": {"cell": {"a": 7.897, "c": 13.536}, "sites": [["Ba", "4a", 0, 0, 0.25], ["Ce", "8h", 0.163, 0.663, 0], ["Co", "4b", 0, 0.5, 0.25], ["S", "4c", 0, 0, 0], ["S", "16l", 0.147, 0.647, 0.3639]], "relaxed_in": "r²SCAN", "before_relaxation": {"source": "a measured one from the Crystallography Open Database", "space_group": "I4/mcm", "cell": {"a": 7.883, "c": 13.599}, "sites": [["Ba", "4a", 0, 0, 0.25], ["Ce", "8h", 0.1624, 0.6624, 0], ["Co", "4b", 0, 0.5, 0.25], ["S", "4c", 0, 0, 0], ["S", "16l", 0.1488, 0.6488, 0.3636]]}}, "values": {"formation_energy_eV_per_atom": -2.028, "energy_above_hull_meV_per_atom": 0, "cohesive_energy_eV_per_atom": 5.3, "band_gap_eV": 0.29, "gap_is_direct": true, "least_direct_gap_eV": 0.29, "density_g_per_cm3": 5.01, "volume_Å3_per_atom": 23.45, "magnetic_order": "antiferromagnetic", "kind_of_order_is_decided_in_this_method": false, "net_moment_μB_per_formula_unit": 0.0, "dimensions_of_bonding": 3, "is_polar": false, "nearest_neighbours_Å": {"Co–S": 2.25, "Ce–S": 2.81, "Ba–S": 3.38}, "neighbours": {"Ba": "10 S (2 at 3.38 and 8 at 3.39 Å)", "Ce": "8 S (2 at 2.81, 2 at 2.96 and 4 at 3.07 Å) and 1 Ce at 3.64 Å", "Co": "4 S at 2.25 Å [CoS₄ tetrahedron, angles 94 to 118°]", "S1": "4 Ce at 2.96 Å and 2 Ba at 3.38 Å", "S2": "1 Co at 2.25 Å, 3 Ce (1 at 2.81 and 2 at 3.07 Å) and 2 Ba at 3.39 Å"}, "shortest_distances_of_other_pairs_Å": {"Ce–Co": 3.84, "Ba–Co": 3.95}, "lowest_mixture_of_other_formulas": [{"formula": "BaCe2S4", "space_group": "Pnma", "share_of_atoms": 0.778, "formation_energy_eV_per_atom": -2.456, "structure_is_by_analogy": true}, {"formula": "CoS", "space_group": "F-43m", "share_of_atoms": 0.222, "formation_energy_eV_per_atom": -0.51, "structure_is_from": "our own calculations"}], "energy_above_that_mixture_meV_per_atom": -4}, "measured": ["Measured at an unlisted temperature: a = 7.883 Å and c = 13.599 Å (Wakeshima and Hinatsu, Journal of Solid State Chemistry 159, 163, 2001; COD 1526909). The relaxed volume is 0.1% smaller. In the measured cell, the relaxed fractional coordinates put every atom within 0.02 Å of its measured place.", "Measured: volume 23.47 Å³/atom (diffraction)."], "notes_on_the_results": {"notes": ["Through its 10 S, Ba shares faces with 8 Ce, edges with 4 Ba and 4 Co, and corners with 2 Ba and 8 Ce. Through its 8 S, Ce shares faces with 4 Ba and 5 Ce, edges with 2 Co, and corners with 4 Ba, 2 Ce and 2 Co. Through its 4 S, Co shares edges with 4 Ba and 4 Ce, and corners with 4 Ce.", "The formation energy is relative to bcc Ba, fcc Ce, ferromagnetic fcc Co (lower in r²SCAN than its usual form) and orthorhombic S₈.", "The relaxed crystal is itself among the listed phases, one from the Materials Project, and the Materials Project or the COD lists a sample in its space group.", "The magnetic order is undecided, since the lowest states are too close to rank with confidence.", "In its magnetic order, a distortion shifts atoms by up to 0.02 Å, which is averaged out in the structure that is given. Before that averaging, Ce has 8 S at 2.80 to 3.08 Å."]}, "run_times": {"relaxation_and_ground_state": ["r²SCAN single point, 2 runs (18 atoms): 58 s (5×5×5 k-mesh, light settings) and 61 s (3×3×3 k-mesh, spin-polarised) on 4 vCPUs (AMD EPYC).", "r²SCAN single point, 20 runs (spin-polarised): from 44 s to 11 min (both of those: 18 atoms, 5×5×5 k-mesh, light settings) on 16 vCPUs (AMD EPYC), summing to 54 min.", "r²SCAN single point, 2 runs (spin-polarised): 25 min (36 atoms, 128 k-points) and 63 min (72 atoms, 32 k-points, light settings) on 32 vCPUs.", "r²SCAN relaxation, 2 runs (18 atoms, spin-polarised): 2.6 min (5×5×5 k-mesh, 7 steps) and 3.7 min (75 k-points, 5 steps) on 16 vCPUs (AMD EPYC).", "r²SCAN relaxation (36 atoms, 36 k-points, spin-polarised, 7 steps): 41 min on 32 vCPUs (AMD EPYC).", "r²SCAN relaxation, with its SCF unconverged (36 atoms, 36 k-points, spin-polarised): 4.0 min on 16 vCPUs (AMD EPYC).", "r²SCAN single point, with its SCF unconverged (36 atoms, 128 k-points, spin-polarised): 10 min on 16 vCPUs (AMD EPYC).", "r²SCAN single point with band energies, with its SCF unconverged (36 atoms, 128 k-points, bands at 46 k-points, spin-polarised): 9.7 min on 16 vCPUs (AMD EPYC).", "r²SCAN single point with band energies, 3 runs (36 atoms, 128 k-points, spin-polarised): from 20 min to 30 min (both of those: bands at 46 k-points) on 32 vCPUs (AMD EPYC), summing to 81 min.", "Together these used 135 vCPU-hours."]}}